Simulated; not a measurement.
{"formula": "CuHfSn2S5", "space_group": "Cmc2_1", "property": "orbital make-up of the electronic states", "method": {"name": "r²SCAN, with Löwdin's projections of the states", "program": "our DFT code", "known_error": "In our tests on 61 crystals, our DFT code and VASP agreed within 0.05 eV on a centre and 1 point on a share nine times in ten, but another choice of orbitals often changes a share by 10 to 60% of itself, and typically moves a centre by 0.1 eV, or by 0.3 for an early metal's d and 0.7 for a metal's p."}, "notes": ["Our DFT code projects the states on free atoms' orbitals, made orthogonal by Löwdin's method, and our own script averages over energy, so counts and shares are approximate.", "A shell's centre is the mean energy of the middle 80% of its filled states, over all its element's atoms, and its marks are the means around their 10% and 90% points. Its count includes its share of the bonds, so a formally empty shell has one too.", "Energies are from the Fermi level, and states are counted down to −12 eV, or −17 for Hf 5d, Sn 5s, Sn 5p and S 3p. A shell may have gaps between its marks, so its centre is a mean and needn't be a level. Weight in a distant band can pull a mark far out, and the centre too.", "Densities of states are of both spins, and are converged to about 5%, except beside narrow peaks and in dips. Those at the Fermi level are averaged over about 0.1 eV, so beside a steep edge they take in its tail.", "The rest of the states lies in shells that aren't named, such as most elements' outer s, or in no orbital, as between the atoms. Most metals' empty p shells aren't projected on, so their neighbours' counts and shares take in part of that weight.", "These states are calculated without spin–orbit coupling, which would split Hf 5d and Sn 5p."], "caution": "The crystal's structure or ground state is in some doubt; see the notes after the results.", "values": {"filled_shells": {"Cu 3d": {"electrons_per_atom": 9.6, "centre_eV": -2.24, "lower_mark_eV": -3.8, "upper_mark_eV": -0.7}, "Hf 5d": {"electrons_per_atom": 2.7, "centre_eV": null, "lower_mark_eV": null, "upper_mark_eV": -1.0}, "Sn 5s": {"electrons_per_atom": 1.8, "centre_eV": -5.51, "lower_mark_eV": -9.4, "upper_mark_eV": -0.7}, "Sn 5p": {"electrons_per_atom": 1.7, "centre_eV": null, "lower_mark_eV": null, "upper_mark_eV": -0.9}, "S 3p": {"electrons_per_atom": 4.6, "centre_eV": -2.96, "lower_mark_eV": -5.5, "upper_mark_eV": -0.8}}, "states_at_the_fermi_level_per_eV_per_atom": 0.42, "mean_states_per_eV_per_atom_in_ranges_from_the_fermi_level": {"−1.5 to 0 eV": 0.7, "−0.3 to 0 eV": 0.67, "0 to 0.3 eV": 0.22, "0 to 1.5 eV": 0.075}, "shares_at_the_fermi_level_percent": {"S 3p": 56, "Cu 3d": 24, "Sn 5s": 9, "Sn 5p": 5, "Hf 5d": 4, "the rest": 3}, "states_at_the_fermi_level_per_eV_per_atom_of_its_element": {"Cu 3d": 0.89, "Hf 5d": 0.15, "Sn 5s": 0.17, "Sn 5p": 0.093, "S 3p": 0.42}}, "structure": {"cell": {"a": 3.692, "b": 16.413, "c": 12.725}, "sites": [["Cu", "4a", 0, 0.0624, 0], ["Hf", "4a", 0, 0.3089, 0.4101], ["Sn", "4a", 0, 0.3868, 0.1274], ["Sn", "4a", 0, 0.3935, 0.7876], ["S", "4a", 0, -0.0005, 0.1589], ["S", "4a", 0, 0.1492, 0.421], ["S", "4a", 0, 0.1986, 0.0435], ["S", "4a", 0, 0.2102, 0.7676], ["S", "4a", 0, 0.4606, 0.3987]], "relaxed_in": "r²SCAN", "starting_structure": "a calculated one from the Alexandria database"}, "ground_state": {"method": "r²SCAN", "program": "our DFT code", "energy_above_hull_meV_per_atom": 98, "magnetic_order": "none"}, "notes_on_the_results": {"notes": ["Part of Hf 5d lies far down, among the s bands, which pull its lower mark down to −11.8 eV, and can pull its centre too, which comes out at −3.97 eV, so neither is given as a value.", "Part of Sn 5p lies far down, among the s bands, which pull its lower mark down to −13.1 eV, and can pull its centre too, which comes out at −4.70 eV, so neither is given as a value.", "Within 1.5 eV of the Fermi level the density of states, per eV and atom and averaged over about 0.1 eV, is highest (0.84) at −1.40 eV. Unaveraged, it is under 0.002, as in a gap or a very light band, from about +0.89 to +1.54 eV.", "The remaining notes are on the crystal's structure and ground state.", "Started from a learned potential's guess instead, DFT relaxes the crystal into another form, with space group Cmc2_1 and 22.97 Å³ per atom, which is 17 meV per atom lower, and which the energy above the hull doesn't count."]}, "run_times": {"this_property": ["Our DFT code, r²SCAN single point with density of states (18 atoms, 300 k-points, 1,944-point k-mesh for the density of states): 7.2 min on 16 vCPUs (Intel Xeon)."]}}